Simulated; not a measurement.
{"formula": "Mn2Co4Zn3", "space_group": "P-3m1", "property": "optical response and colour of a metal", "method": {"name": "r²SCAN", "program": "dft", "known_error": "In our tests on 21 metals, its reflectance near 633 nm missed the measured one by 4 percentage points in the median, but by 19 to 28 in copper, TiN and AuAl₂, and in an earlier test by 38 in VN."}, "notes": ["The spectrum is that of independent particles, without local fields or spin–orbit coupling. The free electrons' damping isn't calculated, but taken as 0.1 eV. The transitions between bands are smeared by 0.1 eV, and their lifetimes, which would smooth peaks and dips, are left out.", "A reflectance is a flat surface's at normal incidence, and the colour is that of its mirror reflection in daylight. They and ε are means over polarisations. The film is free-standing and has that mean ε, and the sunlight is AM1.5G. The sphere is far smaller than the wavelength, and a value for a range is a mean over photon energy. The dip is the lowest clear local minimum from 390 to 750 nm, and its place is only rough.", "These are the figures of the magnetic order that is given, and can change much with that order. The plasma energy and colour can be far off if the moments are false.", "The lowest plasmon is taken as the first energy at which ε₁ rises through zero with an ε₂ under 2, or under 5 if that zero is sharp. The strongest peak of energy loss can lie far higher. Over 8 eV ε₁ often grazes zero, so the plasmon can be many eV wide, and another zero could have counted. Its energy hasn't been tested against measurement.", "The remaining notes are on the crystal's structure and ground state.", "r²SCAN puts the magnetic metals Cr, Fe and Co too low in energy beside many of their compounds, so one that has been made can seem unstable, most of all where that element is among its competing phases.", "r²SCAN can give a metal moments that are too large, or that the real one lacks, and can choose the wrong order."], "structure": {"cell": {"a": 4.08, "c": 7.5}, "sites": [["Mn", "2d", "1/3", "2/3", 0.2135], ["Co", "2c", 0, 0, 0.3382], ["Co", "2d", "1/3", "2/3", 0.888], ["Zn", "1a", 0, 0, 0], ["Zn", "2d", "1/3", "2/3", 0.5631]], "relaxed_in": "r²SCAN", "starting_structure": "a calculated one from the Alexandria database"}, "values": {"unscreened_plasma_energy_of_free_electrons_eV": 5.46, "least_unscreened_plasma_energy_over_polarisations_eV": 5.26, "polarisation_of_plasmon_and_onset": "none, as they are those of the mean ε", "lowest_plasmon_eV": 14.89, "interband_onset_eV": null, "reflectance_percent": {"450 nm": 52, "550 nm": 48, "633 nm": 48, "650 nm": 48}, "permittivity_at_633_nm": {"ε1": 0.92, "ε2": 15}, "dip_in_reflectance": {"wavelength_nm": 580, "reflectance_percent": 46}, "interband_ε2": {"0.5 eV": 43, "0.75 eV": 23, "1 eV": 22, "1.25 eV": 21, "1.5 eV": 16, "2 eV": 15, "3 eV": 16, "5 eV": 6.3}, "colour_CIELAB": {"L*": 75, "a*": -1, "b*": -3, "C*": 3}, "sunlight_absorbed_by_an_opaque_piece_percent": 40, "daylight_through_a_10_nm_film_percent": 27, "width_of_hyperbolic_range_eV": 0.0, "absorption_of_a_small_sphere_in_water_um2_per_um3": {"400 to 700 nm": 15, "700 to 1350 nm": 7.1}, "mean_interband_ε2_from_800_to_2500_nm": 23}, "ground_state": {"method": "r²SCAN", "program": "dft", "energy_above_hull_meV_per_atom": 90, "magnetic_order": "ferromagnetic"}, "notes_on_the_results": {"notes": ["The free electrons' plasma energy is 5.46 eV (5.6 across c and 5.3 along c). The mean ε₁ first rises through zero at 1.87 eV, but with an ε₂ of 15 that is too damped to count as a plasmon. The lowest zero that is sharp, or has little loss, is the plasmon at 14.89 eV.", "Up to 8 eV, the mean ε₂ of the transitions between bands has a local peak of 18 at 2.4 eV. It is already over 1 at 0.3 eV, the lowest energy that is looked at, so no onset is given. A clear window, in which it stays under 1 just above the plasmon, is looked for only where the plasmon lies under 5 eV.", "At 633 nm, by axis, ε is 2.0 + 14i across c and −1.2 + 18i along c. Depending on the polarisation, it reflects 45% across c and 53% along c, a contrast of 9 points by the unrounded values.", "The absorption of a small sphere of it in water has no strong, clear peak between 0.5 and 5 eV, but rises to 78 μm² per μm³ by 5 eV. The sphere's plasmon needs ε₁ near −3.5 and a small ε₂.", "From 2.28 eV to 2.78 eV, ε₁ is negative for one polarisation and positive for another, and that is the widest of several such stretches. But to count as hyperbolic it has to be larger in size than ε₂ in both, and no such range is 0.05 eV wide. Within that stretch it comes nearest at 2.44 eV, where ε is 2.5 + 18i across c and −2.3 + 18i along c."]}, "run_times": {"this_property": ["r²SCAN single point with independent-particle optics (9 atoms, 1,176 k-points, 142 bands, k·p interpolation between the k-points, spin-polarised): 80 s on 16 vCPUs (AMD EPYC)."]}}